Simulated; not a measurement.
{"formula": "Si3N4", "space_group": "Fd-3m", "property": "Raman spectrum", "method": {"name": "harmonic modes at Γ, from force constants, Born charges and Raman tensors by perturbation theory in r²SCAN, with Placzek's formula for a powder's areas at 532 nm and 300 K, off resonance", "program": "The DFT code, with our own scripts for the modes, their symmetries and their areas", "known_error": "In our tests on 40 insulators, half of 110 measured Raman lines were met within 1.4%, and nine in ten within 7%; the line of largest area was the one that is measured strongest in 8 of 10 crystals (whose spectra we took from memory), and no efficiency was set against a measured one."}, "notes": ["Strongest means of largest area. Widths aren't calculated, and a narrow line may stand taller.", "Only a few kinds of bond are examined in naming a mode's motion, so it may also stretch others.", "The remaining notes are on the crystal's structure and ground state.", "The gap in r²SCAN is typically 20 to 30% too narrow, by our tests."], "caution": "Some of these results are doubtful; see the notes after them.", "structure": {"origin_choice": 2, "cell": {"a": 7.73}, "sites": [["Si", "8a", 0.125, 0.125, 0.125], ["Si", "16d", 0.5, 0.5, 0.5], ["N", "32e", 0.2574, 0.2574, 0.2574]], "relaxed_in": "r²SCAN", "starting_structure": "a calculated one from the Open Quantum Materials Database"}, "values": {"lines_allowed_by_symmetry": 5, "strongest_line_cm-1": 527, "strongest_line_percent_of_area": 46, "strongest_line_efficiency_1e-9_per_cm_per_sr": 23, "total_efficiency_1e-9_per_cm_per_sr": 50, "lines": [{"frequency_cm-1": 424, "symmetry": "T2g", "area_percent_of_strongest": "<1", "kinetic_energy_and_motion": "Si 65%, N 35%"}, {"frequency_cm-1": 527, "symmetry": "Eg", "area_percent_of_strongest": 100, "kinetic_energy_and_motion": "N 100%"}, {"frequency_cm-1": 729, "symmetry": "T2g", "area_percent_of_strongest": 5, "kinetic_energy_and_motion": "N 67%, Si 33%; stretches Si–N"}, {"frequency_cm-1": 848, "symmetry": "T2g", "area_percent_of_strongest": 87, "kinetic_energy_and_motion": "N 98%; stretches Si–N"}, {"frequency_cm-1": 981, "symmetry": "A1g", "area_percent_of_strongest": 27, "kinetic_energy_and_motion": "N 100%; stretches Si–N"}], "optical_modes_by_where_symmetry_allows_them": {"Raman": "A1g + Eg + 3T2g", "infrared": "4T1u", "neither Raman nor infrared": "2A2u + 2Eu + T1g + 2T2u"}, "mean_electronic_permittivity": 4.9}, "measured": ["Measured on Si3N4 (amorphous): electronic permittivity 4.2.", "Measured on Si3N4 (phase not stated): electronic permittivity 4.", "Measured on Si3N4 (P63/m): electronic permittivity 4."], "ground_state": {"method": "r²SCAN", "program": "dft", "energy_above_hull_meV_per_atom": 161, "magnetic_order": "none"}, "notes_on_the_results": {"notes": ["The line at 848 cm⁻¹ is 87% as strong as the strongest, so a small error could make them change places.", "A separate calculation of its harmonic spectrum, by frozen waves, found no imaginary mode at its own wavevectors.", "The remaining notes are on the crystal's structure and ground state.", "The crystal lies 161 meV per atom above another structure of this formula, a measured one (COD 2102550) in space group P6_3/m."]}, "run_times": {"this_property": ["r²SCAN DFPT Γ-point phonons, permittivity and Born charges with their ground state (14 atoms, 5×5×5 k-mesh, further k-points of its own for the field's response): 12 s on 16 vCPUs (AMD EPYC).", "r²SCAN DFPT Raman tensors and χ⁽²⁾ with their ground state (14 atoms, 3×3×3 k-mesh, 5×5×5 k-mesh for the density and further k-points of its own for the field's response): 15 s on 16 vCPUs (AMD EPYC).", "Together these used 7.2 vCPU-minutes."]}}